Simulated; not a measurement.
{"formula": "Sc2Mg", "space_group": "I4/mmm", "property": "Bader charges", "method": {"name": "r²SCAN, with Bader's analysis of the density", "program": "our DFT code", "known_error": "In our tests on over 100 crystals, our DFT code's and VASP's mean charges of an element differed by 0.01 e in the median, and by about 0.3 e at most, in perchlorates, where our DFT code's match a calculation with all the electrons."}, "notes": ["A Bader charge is not an oxidation state: in a salt it's usually smaller, and in an alloy it also counts how the atoms share the space.", "Our own script averages the atoms' charges, and gives any maximum of the density on a bond between two like atoms of a non-metal or metalloid to those atoms.", "Electrons between the atoms, as in an electride, count as an atom's unless the density has a maximum there.", "The remaining notes are on the crystal's structure and ground state.", "r²SCAN can give a metal moments that are too large, or that the real one lacks, and can choose the wrong order."], "structure": {"cell": {"a": 3.318, "c": 13.139}, "sites": [["Sc", "4e", 0, 0, 0.3334], ["Mg", "2a", 0, 0, 0]], "relaxed_in": "r²SCAN", "starting_structure": "a calculated one from the Alexandria database"}, "values": {"mean_charges_e": {"Sc": 0.58, "Mg": -0.68}, "mean_basin_volumes_Å3": {"Sc": 20.4, "Mg": 27.7}, "electrons_outside_the_atoms_per_formula_unit": 0.49}, "ground_state": {"method": "r²SCAN", "program": "our DFT code", "energy_above_hull_meV_per_atom": 0, "magnetic_order": "ferromagnetic"}, "notes_on_the_results": {"notes": ["The density has maxima away from the nuclei, whose 0.49 electrons per formula unit belong to no atom.", "The basins leave out 5% of the cell, where the density is under 0.001 electrons per bohr³ or belongs to no atom."]}, "run_times": {"this_property": ["Our DFT code, r²SCAN single point with Bader charges (3 atoms, 3,200 k-points, spin-polarised): 44 s on 4 vCPUs (AMD EPYC)."]}}